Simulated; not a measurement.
{"formula": "Ba3Rh2IrO9", "space_group": "R-3m", "property": "relaxed structure and formation energy", "method": {"name": "r²SCAN", "program": "dft", "known_error": "On oxides and halides in our tests, it missed measured formation enthalpies by 0.07 eV per atom and volumes by 1% on average. Its competing phases and elements may have used any of our builds. Put on one zero, their energies agreed within 0.13 meV per atom in nine of ten, but about one magnetic run in fifty ended in another state."}, "notes": ["A learned potential took the relaxation's first steps, and DFT finished it. No distortion of lower symmetry was looked for, except any that an order of spins or orbitals brings, so the crystal may be unstable against one.", "The values with spin–orbit coupling rest on a further run, with no atom moved and the spins started along c. All the others leave it out.", "The hull is built from a list of measured and predicted phases of these elements, in the same method. Most of those were relaxed by a learned potential and then loosely by DFT, which in a few left the potential's cell as it was.", "In our tests the cohesive energies of 22 transition metals missed by 0.4 eV per atom on average, and a compound carries its elements' errors in proportion.", "The states at the Fermi level are averaged over about 0.1 eV.", "A label such as Ba1 counts that element's sites, in the structure's order.", "The formation energy is relative to bcc Ba, fcc Rh, fcc Ir and O₂ molecules.", "Our list of phases has no other structure of this formula, so none was compared.", "Without a U, r²SCAN can turn an insulating oxide or halide with moments into a metal.", "r²SCAN can give a metal moments that are too large, or that the real one lacks, and can choose the wrong order."], "caution": "Some of these results are doubtful; see the notes after them.", "values": {"formation_energy_eV_per_atom": -1.841, "energy_above_hull_meV_per_atom": 17, "cohesive_energy_eV_per_atom": 5.15, "band_gap_eV": 0.0, "states_at_fermi_level_per_eV_per_atom": 0.41, "unenhanced_sommerfeld_coefficient_mJ_per_K2_per_mol_of_atoms": 0.96, "density_g_per_cm3": 7.59, "volume_Å3_per_atom": 13.92, "magnetic_order": "ferromagnetic", "kind_of_order_is_decided_in_this_method": true, "net_moment_μB_per_formula_unit": 1.0, "formation_energy_with_spin_orbit_eV_per_atom": -1.851, "band_gap_with_spin_orbit_eV": 0.0, "states_at_fermi_level_with_spin_orbit_per_eV_per_atom": 0.41, "dimensions_of_bonding": 3, "is_polar": false, "nearest_neighbours_Å": {"Ir–O": 2.0, "Rh–O": 2.01, "Ba–O": 2.89}, "neighbours": {"Ba1": "12 O (6 at 2.89 and 6 at 2.96 Å) [BaO₁₂ cuboctahedron]", "Ba2": "12 O (6 at 2.89, 3 at 2.90 and 3 at 3.05 Å) [BaO₁₂ anticuboctahedron]", "Rh": "6 O at 2.01 Å and 1 Ir at 2.49 Å [RhO₆ octahedron, angles 85 to 92°]", "Ir": "6 O at 2.00 Å and 2 Rh at 2.49 Å [IrO₆ octahedron, angles 86 to 94°]", "O1": "2 Rh at 2.01 Å (180° apart) and 4 Ba (2 at 2.89 and 2 at 2.90 Å)", "O2": "1 Ir at 2.00 Å, 1 Rh at 2.01 Å (Ir–O–Rh 77°) and 4 Ba (2 at 2.89, 1 at 2.96 and 1 at 3.05 Å)"}, "shortest_distances_of_other_pairs_Å": {"Ba–Rh": 3.49, "Ba–Ir": 3.56}, "lowest_mixture_of_other_formulas": [{"formula": "Ba9Rh8O24", "space_group": "R-3c", "share_of_atoms": 0.683, "formation_energy_eV_per_atom": -1.952, "structure_is_from": "the Materials Project"}, {"formula": "Ba2Ir3O9", "space_group": "I23", "share_of_atoms": 0.233, "formation_energy_eV_per_atom": -1.595, "structure_is_from": "the Materials Project"}, {"formula": "BaIrO3", "space_group": "Pnma", "share_of_atoms": 0.083, "formation_energy_eV_per_atom": -1.826, "structure_is_from": "our own calculations"}], "energy_above_that_mixture_meV_per_atom": 17}, "structure": {"cell": {"a": 5.774, "c": 21.695}, "sites": [["Ba", "3a", 0, 0, 0], ["Ba", "6c", 0, 0, 0.224], ["Rh", "6c", 0, 0, 0.3851], ["Ir", "3b", 0, 0, 0.5], ["O", "9e", 0.5, 0, 0], ["O", "18h", 0.1571, 0.8429, 0.5572]], "relaxed_in": "r²SCAN", "before_relaxation": {"source": "a guess, made by putting other elements into another crystal's structure, and relaxing or resizing it with learned potentials", "space_group": "R-3m", "cell": {"a": 5.763, "c": 21.808}, "sites": [["Ba", "3a", 0, 0, 0], ["Ba", "6c", 0, 0, 0.2236], ["Rh", "6c", 0, 0, 0.3846], ["Ir", "3b", 0, 0, 0.5], ["O", "9e", 0.5, 0, 0], ["O", "18h", 0.1562, 0.8438, 0.5574]]}}, "notes_on_the_results": {"notes": ["Through its 12 O, Ba1 shares faces with 8 Ba and 6 Rh, and corners with 6 Ba and 6 Ir. Through its 12 O, Ba2 shares faces with 7 Ba, 4 Rh and 3 Ir, and corners with 9 Ba and 3 Rh. Through its 6 O, Rh shares faces with 7 Ba and 1 Ir, and corners with 3 Ba and 3 Rh (Rh–O–Rh 180°). Through its 6 O, Ir shares faces with 6 Ba and 2 Rh, and corners with 6 Ba.", "The BaIrO₃ in the mixture lies 11 meV per atom below a measured form, which is in space group C2/m (COD 4124001).", "The relaxed crystal is itself among the listed phases, one built by analogy with a form of Ba₃Mn₂IrO₉.", "The Rh ions lie on a symmetry axis and, by a rough count from the net moment, may have their d level partly filled. Uniform strains that split it led to no clearly lower state, but no run started from a Jahn–Teller distortion that alternates from ion to ion. So r²SCAN could have missed a gap that needs such a distortion, or an order of the orbitals or charges."]}, "run_times": {"relaxation_and_ground_state": ["The learned potential PET-MAD, first guess at the structure, which DFT may not use (15 atoms): 19 s on 4 vCPUs (AMD EPYC).", "r²SCAN single point, 7 runs (15 atoms): from 11 s (196 k-points, light settings) to 34 s (196 k-points, spin-polarised, light settings) on 4 vCPUs (AMD EPYC), summing to 2.1 min.", "r²SCAN single point, 13 runs (spin-polarised): from 8 s (15 atoms, 108 k-points, light settings) to 46 s (30 atoms, 392 k-points) on 16 vCPUs (AMD EPYC), summing to 3.5 min.", "r²SCAN relaxation (15 atoms, 196 k-points, spin-polarised, 5 steps): 13 s on 16 vCPUs (AMD EPYC).", "r²SCAN single point with band energies, 2 runs (15 atoms, 784 k-points, spin-polarised): 24 s (bands at 24 k-points) and 34 s (bands at 151 k-points) on 16 vCPUs (AMD EPYC).", "r²SCAN single point with density of states (15 atoms, 108 k-points, 864-point k-mesh for the density of states, spin-polarised): 19 s on 16 vCPUs (AMD EPYC).", "r²SCAN+SOC single point with density of states (15 atoms, 108 k-points, 864-point k-mesh for the density of states): 39 s on 16 vCPUs (AMD EPYC).", "Together these used 1.7 vCPU-hours."]}}